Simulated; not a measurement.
{"formula": "La3Ge", "space_group": "Pnma", "property": "relaxed structure and formation energy", "method": {"name": "r²SCAN", "program": "dft", "known_error": "On alloys and other crystals with few anions or none in our tests, it missed measured formation enthalpies by 0.05 eV per atom and volumes by 1.5% on average. Its competing phases and elements may have used any of our builds. Put on one zero, their energies agreed within 0.13 meV per atom in nine of ten, but about one magnetic run in fifty ended in another state."}, "notes": ["The hull is built from a list of measured and predicted phases of these elements, in the same method. Most of those were relaxed by a learned potential and then loosely by DFT, which in a few left the potential's cell as it was.", "The states at the Fermi level are averaged over about 0.1 eV.", "A label such as La1 counts that element's sites, in the structure's order.", "The formation energy is relative to double hcp La and diamond Ge."], "caution": "Some of these results are doubtful; see the notes after them.", "structure": {"cell": {"a": 8.157, "b": 9.79, "c": 6.703}, "sites": [["La", "4c", 0.0289, 0.25, 0.1373], ["La", "8d", 0.1819, 0.0574, 0.6319], ["Ge", "4c", 0.3759, 0.25, 0.9249]], "relaxed_in": "r²SCAN", "before_relaxation": {"source": "a calculated one from the Open Quantum Materials Database", "space_group": "Pnma", "cell": {"a": 8.053, "b": 9.737, "c": 6.533}, "sites": [["La", "4c", 0.0284, 0.25, 0.1302], ["La", "8d", 0.1858, 0.0509, 0.62], ["Ge", "4c", 0.3801, 0.25, 0.9165]]}}, "values": {"formation_energy_eV_per_atom": -0.559, "energy_above_hull_meV_per_atom": 21, "cohesive_energy_eV_per_atom": 4.48, "band_gap_eV": 0.0, "states_at_fermi_level_per_eV_per_atom": 0.58, "unenhanced_sommerfeld_coefficient_mJ_per_K2_per_mol_of_atoms": 1.37, "density_g_per_cm3": 6.07, "volume_Å3_per_atom": 33.45, "magnetic_order": "ferromagnetic", "kind_of_order_is_decided_in_this_method": false, "net_moment_μB_per_formula_unit": 1.02, "dimensions_of_bonding": 3, "is_polar": false, "nearest_neighbours_Å": {"La–Ge": 3.15}, "neighbours": {"La1": "3 Ge (1 at 3.17, 1 at 3.19 and 1 at 3.97 Å, the nearest two 140° apart) and 10 La at 3.80 to 4.07 Å", "La2": "3 Ge (2 at 3.15 and 1 at 3.35 Å) and 9 La at 3.63 to 4.07 Å", "Ge": "9 La (8 at 3.15 to 3.35 and 1 at 3.97 Å)"}, "lowest_mixture_of_other_formulas": [{"formula": "La7Ge3", "space_group": "P6_3mc", "share_of_atoms": 0.833, "formation_energy_eV_per_atom": -0.696, "structure_is_from": "Alexandria"}, {"formula": "La", "share_of_atoms": 0.167}], "energy_above_that_mixture_meV_per_atom": 21}, "notes_on_the_results": {"notes": ["DFT reaches this structure both by itself and after a learned potential has taken the relaxation's first steps. No distortion of lower symmetry was looked for, except any that an order of spins or orbitals brings, so the crystal may be unstable against one.", "Another structure of this formula, one built by analogy with a form of Ce₃Ge, in space group P4_2/n, lies 5 meV per atom above the crystal, which counts as a tie, and its volume is about 4% smaller.", "The magnetic order is undecided, since a rougher run with opposed spins, which are slight within the atomic spheres, ended near or below parallel spins and wasn't followed up. DFT often gives a metal weak moments that the real one lacks, so this one's may not be real."]}, "run_times": {"relaxation_and_ground_state": ["The learned potential PET-MAD, first guess at the structure, which DFT may not use (16 atoms): 21 s on 4 vCPUs (Intel Xeon).", "r²SCAN single point, 3 runs (16 atoms): from 41 s (72 k-points, light settings) to 1.7 min (24 k-points, spin-polarised) on 4 vCPUs (Intel Xeon), summing to 3.8 min.", "r²SCAN single point, 15 runs (spin-polarised): from 13 s (16 atoms, 72 k-points, light settings) to 98 s (32 atoms, 36 k-points, light settings) on 16 vCPUs, summing to 9.7 min.", "r²SCAN relaxation, 5 runs (spin-polarised): from 83 s (16 atoms, 72 k-points, 10 steps) to 6.0 min (32 atoms, 36 k-points, 5 steps) on 16 vCPUs, summing to 15 min.", "r²SCAN single point with band energies (16 atoms, 210 k-points, bands at 114 k-points, spin-polarised): 65 s on 16 vCPUs (AMD EPYC).", "Together these used 7.0 vCPU-hours."]}}